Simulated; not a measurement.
{"formula": "Pt2SnSe3", "space_group": "P-3m1", "property": "electric field gradients and quadrupole couplings", "method": {"name": "r²SCAN", "program": "dft", "known_error": "In our tests on 74 crystals, 83 quadrupole couplings of various elements lay typically 10% from the measured ones, and within 25% four times in five, though small ones can be far off."}, "notes": ["The gradients are for atoms at rest. Vzz is the tensor's principal value of largest size. A site's number counts its element's sites in the structure's order.", "Spin–orbit coupling is left out, which can move the gradients at and beside Pt and Sn. In our tests it moved some heavy elements' by next to nothing, and Bi's in Bi₂Se₃ by over half."], "caution": "Some of these results are doubtful; see the notes after them.", "structure": {"cell": {"a": 7.592, "c": 5.191}, "sites": [["Pt", "1a", 0, 0, 0], ["Pt", "3e", 0.5, 0, 0], ["Sn", "2d", "1/3", "2/3", 0.3341], ["Se", "6i", 0.1725, 0.8275, 0.7579]], "relaxed_in": "r²SCAN", "starting_structure": "a calculated one from the Alexandria database"}, "values": {"sites": {"Pt1": {"Vzz_1e21_V_per_m2": null}, "Pt2": {"Vzz_1e21_V_per_m2": null}, "Sn": {"Vzz_1e21_V_per_m2": -6.02, "asymmetry": 0.0}, "Se": {"Vzz_1e21_V_per_m2": -6.49, "asymmetry": 0.99}}}, "ground_state": {"method": "r²SCAN", "program": "dft", "energy_above_hull_meV_per_atom": 121, "magnetic_order": "none"}, "notes_on_the_results": {"notes": ["In 10²¹ V/m², Vzz comes out as +4.22 (asymmetry 0.00) at Pt1 and +12.5 (asymmetry 0.44) at Pt2. That isn't given as a value, since it's what is left of large parts that cancel, on which our codes have disagreed.", "By Löwdin's projections, Se's p orbital along the axis of Vzz holds 1.48 electrons, and the two across it 1.42 each on average. These counts move charge from anions to cations, so they compare only between sites with like neighbours, and to about 0.03 electron. In our tests an imbalance of under 0.2 electron followed the gradient poorly.", "At Sn, a coarser mesh of k-points may change the gradient by up to a quarter, or by 0.04 × 10²¹ V/m² where it is small.", "Where the asymmetry is near 1, Vzz's sign and axis say little."]}, "run_times": {"this_property": ["r²SCAN single point with electric field gradients, 2 runs (12 atoms): 12 s (480 k-points) and 19 s (900 k-points) on 16 vCPUs (Intel Xeon).", "r²SCAN single point (12 atoms, 480 k-points): 22 s on 16 vCPUs (Intel Xeon).", "Together these used 14 vCPU-minutes."]}}